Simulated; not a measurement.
{"title": "NH₃(g) + CH₃* → NH₂* + CH₄(g), at a surface Ga atom on otherwise H-covered GaN(0001), with one Si atom in the nearest like top site that isn't bonded to the site", "sort": "exchange with a surface group", "process": "epitaxy on GaN from the vapour, or its doping, pretreatment or contamination", "equation": "NH₃(g) + CH₃* → NH₂* + CH₄(g)", "surface": "H-covered GaN(0001), with one Si atom in the nearest like top site that isn't bonded to the site: the face that ends in Ga. Three top atoms in four bear H, except at the reacting site. The site is two neighbouring top atoms (Ga and Ga), of which the first bears CH₃ and the second H. The step takes place at the first of those two atoms. In the equation, * marks a group on the surface.", "molecules": ["ammonia"], "series": [{"series": "exchange with a surface group, as a guest atom changes (reaction: NH₃(g) + CH₃* → NH₂* + CH₄(g); crystal: GaN; face: (0001); cover of the other sites: H; other atom's group: H; at a surface Ga atom, with one top atom in four uncovered)", "what_changes": "a guest atom", "here": "with one Si atom in the nearest like top site that isn't bonded to the site"}], "method": {"slab": "The slab has 8 atomic layers, and was built at the bulk's r²SCAN+rVV10 lattice constants. Its lowest two layers are held, as is the underside's ending of H on three dangling bonds in four and BF₃ on the fourth. The top's reconstruction and cover were chosen, and weren't tested against others. For this record DFT relaxed all but the 45 held atoms of the slab's 129 (Ga₄₇B₃SiCH₂₀N₄₈F₉), in a periodic cell of 11.01 by 11.01 Å at 120° (1.05 nm²) that is 27.5 Å high.", "dft": "Plane-wave PAW DFT in our DFT code, with a cutoff of 570 eV (around which the plane waves fade out), a 2×2 mesh of k-points shifted from Γ by 0.5 and 0.5 of a step, Gaussian smearing of 0.02 eV and a dipole correction. Each gas is one molecule in a box, at the same cutoff. Structures were converged on r²SCAN+rVV10's own forces, to 0.03 eV/Å unless a doubt says otherwise, by our optimiser, in which a learned potential only chooses the next point. Each energy is then a single point with a search for lower electronic states, magnetic ones included. The values in HSE06-D3(BJ), rev-vdW-DF2, RPBE and ωB97M-V are such single points on r²SCAN+rVV10's structures, and not those methods' own minima or saddles. RPBE has no dispersion term, so can put a state that dispersion binds, as it does a large adsorbed molecule, far too high.", "search": "Paths were searched with the potential PET-MAD (PET-MAD-S 1.6, learned from r²SCAN without spin), with D3(BJ) added. From 1 choice of reacting atoms it relaxed 95 poses with the bonds half made, tried to climb from 1 of them to saddles, and drove the bonds from 10 other starts, and found 11 paths, repeats included. One of the lowest paths was then tried in DFT. Each saddle has a negative curvature in DFT, and was followed down on both sides. A lower path, or another reaction altogether, may exist. Any barrier between the gas and the path's start wasn't searched for in DFT.", "zero_point_terms": "They are harmonic, from the vibrations of 12 atoms at and around the reacting bonds, with all the others held. Each is for r²SCAN+rVV10's own states, and needn't suit a method whose value is between others.", "warnings": "The optimiser's points go through the program's interface for dynamics, which can warn of a trajectory's energy whenever the search jumps to an unrelated structure. A real change of electronic state at a given structure shows against its single point, and is then listed as a doubt."}, "known_errors": ["This sort of step hasn't been checked against measurements. Where 17 of our saddles' energies from the gas were set against experiments, mostly for small molecules on silicon and metals, r²SCAN+rVV10 was off by 0.38 eV on average (70% of their mean size), and too low in 16. On the same structures the error was 0.30 eV (55%) in rev-vdW-DF2, 0.28 eV (51%) in RPBE.", "In 94 random steps of this kind, a second search with two to four times the tries found a path more than 0.1 eV lower, or one with no barrier, in 6, where barriers averaged 1.0 eV. Six slower ones hadn't ended, and neither search can find a mechanism that wasn't among its routes.", "On our structures, mostly of non-metals, VASP's single points repeated 133 of r²SCAN+rVV10's barriers to 0.008 eV on average (1% of their mean size), and 159 reaction energies to 0.012 eV (1%). A finer k-mesh moved such values by under 0.01 eV on average (under 1%), and by 0.17 eV at most.", "Energies are electronic ones, extrapolated to no smearing, with no zero-point, thermal or entropy terms and no spin–orbit coupling. They hold for this slab and coverage, and the slab's size wasn't varied for this case."], "reacting_bonds": {"site_and_mechanism": "the molecule's H atom bonds to the surface group's C atom, and the rest of the molecule stays on the surface", "bonds_to_form": ["H131–C126"], "bonds_to_break": ["N130–H131", "Ga6–C126"], "pairs_that_the_search_drew_together": ["N130–Ga6"]}, "outcome": "One saddle was found on the path.", "values": [{"quantity": "barrier", "definition": "The energy of the saddle less that of the path's start.", "eV": {"r²SCAN+rVV10": 1.46, "HSE06-D3(BJ)": 1.54, "rev-vdW-DF2": 1.42, "RPBE": 1.46, "ωB97M-V": 1.66}, "agreement": "The slab's 4 methods with dispersion span 0.24 eV, or 16% of r²SCAN+rVV10's value.", "zero_point_term_to_add_eV": {"r²SCAN+rVV10": -0.17}}, {"quantity": "saddle's energy from the gas", "definition": "The energy of the saddle less that of the reactants apart. It's negative where the saddle lies below the gas's level.", "eV": {"r²SCAN+rVV10": -0.49, "HSE06-D3(BJ)": -0.42, "rev-vdW-DF2": -0.3, "RPBE": 0.33, "ωB97M-V": -0.31}, "agreement": "The slab's 4 methods with dispersion agree on the sign, and span 0.19 eV, or 39% of r²SCAN+rVV10's value. RPBE, without dispersion, has the opposite sign to r²SCAN+rVV10.", "zero_point_term_to_add_eV": {"r²SCAN+rVV10": -0.03}}, {"quantity": "reverse barrier", "definition": "The energy of the saddle less that of the path's end.", "eV": {"r²SCAN+rVV10": 0.2, "HSE06-D3(BJ)": 0.22, "rev-vdW-DF2": 0.21, "RPBE": 0.33, "ωB97M-V": 0.35}, "agreement": "The slab's 4 methods with dispersion span 0.15 eV, or 75% of r²SCAN+rVV10's value.", "zero_point_term_to_add_eV": {"r²SCAN+rVV10": -0.07}}, {"quantity": "adsorption energy", "definition": "The energy of the path's start less that of the reactants apart. It's negative where the gas binds, before it reacts. Only places near the reacting sites were searched.", "eV": {"r²SCAN+rVV10": -1.96, "HSE06-D3(BJ)": -1.96, "rev-vdW-DF2": -1.72, "RPBE": -1.13, "ωB97M-V": -1.97}, "agreement": "The slab's 4 methods with dispersion agree on the sign, and span 0.25 eV, or 13% of r²SCAN+rVV10's value. RPBE, without dispersion, has the same sign as r²SCAN+rVV10.", "zero_point_term_to_add_eV": {"r²SCAN+rVV10": 0.14}}, {"quantity": "reaction energy", "definition": "The energy of the products apart less that of the reactants apart. It's negative where the step releases energy. The surface after was relaxed from this path's end, and may not be in its lowest form.", "eV": {"r²SCAN+rVV10": -0.68, "HSE06-D3(BJ)": -0.6, "rev-vdW-DF2": -0.64, "RPBE": -0.55, "ωB97M-V": -0.61}, "agreement": "The slab's 4 methods with dispersion agree on the sign, and span 0.08 eV, or 12% of r²SCAN+rVV10's value. RPBE, without dispersion, has the same sign as r²SCAN+rVV10.", "zero_point_term_to_add_eV": {"r²SCAN+rVV10": 0.04}}, {"quantity": "reaction energy to the lowest product found", "definition": "The same equation's energy, to the lowest product of a separate search over sites and conformers, which a learned potential proposed and DFT relaxed. No path to that product was calculated. This case's series take this value. In it Ga1 is bonded to N13, N23, N16 and N130; Ga6 is bonded to N17, N20, N16 and N130; N130 is bonded to H133, H132, Ga6 and Ga1.", "eV": {"r²SCAN+rVV10": -0.85, "HSE06-D3(BJ)": -0.79, "rev-vdW-DF2": -0.79, "RPBE": -0.7, "ωB97M-V": -0.79}, "agreement": "The slab's 4 methods with dispersion agree on the sign, and span 0.06 eV, or 7% of r²SCAN+rVV10's value. RPBE, without dispersion, has the same sign as r²SCAN+rVV10."}, {"quantity": "reaction energy before anything leaves", "definition": "The energy of the path's end less that of the reactants apart.", "eV": {"r²SCAN+rVV10": -0.69, "HSE06-D3(BJ)": -0.64, "rev-vdW-DF2": -0.52, "RPBE": 0.0, "ωB97M-V": -0.66}, "agreement": "The slab's 4 methods with dispersion agree on the sign, and span 0.17 eV, or 25% of r²SCAN+rVV10's value.", "zero_point_term_to_add_eV": {"r²SCAN+rVV10": 0.04}}, {"quantity": "desorption energy of what leaves", "definition": "The energy of the products apart less that of the path's end. It includes the surface's relaxation afterwards, and no barrier to it was searched for.", "eV": {"r²SCAN+rVV10": 0.01, "HSE06-D3(BJ)": 0.03, "rev-vdW-DF2": -0.12, "RPBE": -0.55, "ωB97M-V": 0.05}, "agreement": "The slab's 4 methods with dispersion disagree on the sign, and span 0.17 eV.", "zero_point_term_to_add_eV": {"r²SCAN+rVV10": 0.0}}], "rate_constants": {"about": "log₁₀ of rates in s⁻¹ over one saddle at one site, by harmonic transition-state theory. Each takes its method's energies, and r²SCAN+rVV10's quantum vibrations of the atoms that the zero-point terms cover, with those under 50 cm⁻¹ raised to that. The spread is that of the methods with dispersion. It isn't the whole error, since tunnelling, other paths, anharmonic motion and the other atoms' entropy are left out. None is given where a barrier is too low for the theory, or from a molecule that the method binds by under 3kT. They haven't been checked against measurements, and aren't rates of growth or etching.", "tables": [{"of": "From the gas over the saddle. It's for a free site and an ideal gas at 1 Torr, and holds while adsorbed molecules mostly desorb again. None is given where they would mostly fill the site.", "rates": [{"celsius": 700, "log10_per_second": {"r²SCAN+rVV10": 4.5, "HSE06-D3(BJ)": 4.1, "rev-vdW-DF2": 3.5, "RPBE": 0.2, "ωB97M-V": 3.5}, "spread_in_decades": 1.0}, {"celsius": 900, "log10_per_second": {"r²SCAN+rVV10": 4.1, "HSE06-D3(BJ)": 3.8, "rev-vdW-DF2": 3.3, "RPBE": 0.6, "ωB97M-V": 3.3}, "spread_in_decades": 0.8}, {"celsius": 1100, "log10_per_second": {"r²SCAN+rVV10": 3.8, "HSE06-D3(BJ)": 3.6, "rev-vdW-DF2": 3.1, "RPBE": 0.8, "ωB97M-V": 3.2}, "spread_in_decades": 0.7}]}, {"of": "From the path's start over the saddle. The molecule can desorb instead, so this doesn't rank gases by how readily they react.", "rates": [{"celsius": 700, "log10_per_second": {"r²SCAN+rVV10": 5.8, "HSE06-D3(BJ)": 5.4, "rev-vdW-DF2": 6.0, "RPBE": 5.8, "ωB97M-V": 4.8}, "spread_in_decades": 1.2}, {"celsius": 900, "log10_per_second": {"r²SCAN+rVV10": 7.0, "HSE06-D3(BJ)": 6.7, "rev-vdW-DF2": 7.2, "RPBE": 7.0, "ωB97M-V": 6.2}, "spread_in_decades": 1.0}, {"celsius": 1100, "log10_per_second": {"r²SCAN+rVV10": 7.8, "HSE06-D3(BJ)": 7.6, "rev-vdW-DF2": 8.0, "RPBE": 7.9, "ωB97M-V": 7.1}, "spread_in_decades": 0.9}]}]}, "states": {"about": "All of these are r²SCAN+rVV10's, unless a key names another method. An atom's number is its place in the cell, and a bonded neighbour is any atom within about 1.3 times the sum of the covalent radii, which at a saddle can be a mere contact. Energies count from the surface before the step, with any arriving gas far away. An imaginary wavenumber is from DFT's curvature along a direction that the optimiser's model gave, so its size is a lower limit. Stiff vibrations are the harmonic ones above 1300 cm⁻¹, of the atoms around the reacting bonds alone. Atoms' moments are Hirshfeld's. A slab's gap and edges are those of the whole thin slab at its k-points, surface states and underside included, so they aren't the material's own. Those points omit Γ, so they can overstate even the slab's gap, and serve only to compare states. Where a molecule has no bound empty level, its LUMO is a state of its box. The dipole is the whole cell's, and is positive where its positive end is on top.", "in_order": [{"state": "the surface before the step", "is": "a minimum", "lengths_Å": {"Ga6–C126": 1.96}, "stiff_vibrations_per_cm": [1441, 1448, 3030, 3106, 3130], "bonded_neighbours_Å": {"Ga6": "C126 1.96, N17 1.98, N20 2.00, N16 2.04", "C126": "H129 1.09, H128 1.09, H127 1.09, Ga6 1.96"}, "bader_charges_e": {"Ga6": 1.53, "C126": -0.42}, "moments_muB": {"cell": 1.0, "Ga1": 0.55}, "gap_eV": {"r²SCAN+rVV10": 1.28, "HSE06-D3(BJ)": 1.82}, "band_edges_from_the_vacuum_eV": {"r²SCAN+rVV10": {"highest_filled": -5.15, "lowest_empty": -3.87}, "HSE06-D3(BJ)": {"highest_filled": -5.35, "lowest_empty": -3.53}}, "dipole_e_Å": 0.71}, {"state": "the arriving gas", "is": "a molecule of NH₃", "lengths_Å": {"N130–H131": 1.01}, "stiff_vibrations_per_cm": [1670, 1670, 3475, 3593, 3595], "bonded_neighbours_Å": {"N130": "H133 1.01, H131 1.01, H132 1.01", "H131": "N130 1.01"}, "bader_charges_e": {"N130": -1.05, "H131": 0.35}, "homo_lumo_gap_eV": {"r²SCAN+rVV10": 6.24, "HSE06-D3(BJ)": 6.76}}, {"state": "the path's start", "is": "a minimum", "energy_eV": -1.96, "lengths_Å": {"H131–C126": 2.46, "N130–H131": 1.02, "Ga6–C126": 1.97, "N130–Ga6": 3.74}, "bonded_neighbours_Å": {"Ga6": "N17 1.97, N20 1.98, N16 2.03, C126 1.97", "C126": "H129 1.09, H128 1.09, H127 1.09, Ga6 1.97", "N130": "H131 1.02, H132 1.02, H133 1.02, Ga10 2.04", "H131": "N130 1.02"}, "bader_charges_e": {"Ga6": 1.54, "C126": -0.44, "N130": -1.18, "H131": 0.44, "sum over the atoms from the gas": 0.13}, "moments_muB": {"cell": 1.0, "Ga1": 0.54}, "gap_eV": {"r²SCAN+rVV10": 1.39, "HSE06-D3(BJ)": 1.92}, "dipole_e_Å": 1.16, "other_bonds_since_the_reactants": "Ga10–N130 formed"}, {"state": "the saddle", "is": "a saddle", "energy_eV": -0.49, "lengths_Å": {"H131–C126": 1.26, "N130–H131": 1.56, "Ga6–C126": 2.22, "N130–Ga6": 3.31}, "angles_deg": {"N130–H131–C126": 162, "Ga6–C126–H131": 72}, "imaginary_wavenumber_per_cm": 805, "bonded_neighbours_Å": {"Ga6": "N20 1.91, N17 1.92, N16 1.98, C126 2.22", "C126": "H129 1.09, H127 1.09, H128 1.11, H131 1.26, Ga6 2.22", "N130": "H132 1.02, H133 1.02, Ga10 1.91", "H131": "C126 1.26"}, "bader_charges_e": {"Ga6": 1.64, "C126": -0.47, "N130": -1.26, "H131": 0.34}, "moments_muB": {"cell": 1.0, "Ga1": 0.53}, "gap_eV": {"r²SCAN+rVV10": 1.45, "HSE06-D3(BJ)": 1.97}, "dipole_e_Å": 1.06, "other_bonds_since_the_reactants": "Ga10–N130 formed"}, {"state": "the path's end", "is": "a minimum", "energy_eV": -0.69, "lengths_Å": {"H131–C126": 1.11, "N130–H131": 2.22, "Ga6–C126": 2.61, "N130–Ga6": 3.66}, "bonded_neighbours_Å": {"Ga6": "N20 1.89, N17 1.89, N16 1.94", "C126": "H129 1.09, H127 1.09, H128 1.10, H131 1.11", "N130": "H132 1.01, H133 1.01, Ga10 1.86", "H131": "C126 1.11"}, "bader_charges_e": {"Ga6": 1.64, "C126": -0.13, "N130": -1.29, "H131": 0.06}, "moments_muB": {"cell": 1.0, "Ga1": 0.54}, "gap_eV": {"r²SCAN+rVV10": 1.45, "HSE06-D3(BJ)": 1.97}, "dipole_e_Å": 0.92, "other_bonds_since_the_reactants": "Ga10–N130 formed"}, {"state": "the surface after the step", "is": "a minimum", "lengths_Å": {"N130–Ga6": 2.08}, "stiff_vibrations_per_cm": [1545, 3436, 3523], "bonded_neighbours_Å": {"Ga6": "N20 1.92, N17 1.93, N16 2.04, N130 2.08", "N130": "H132 1.02, H133 1.02, Ga6 2.08, Ga10 2.09"}, "bader_charges_e": {"Ga6": 1.65, "N130": -1.3}, "moments_muB": {"cell": 1.0, "Ga1": 0.56}, "gap_eV": {"r²SCAN+rVV10": 1.36, "HSE06-D3(BJ)": 1.88}, "band_edges_from_the_vacuum_eV": {"r²SCAN+rVV10": {"highest_filled": -4.88, "lowest_empty": -3.53}, "HSE06-D3(BJ)": {"highest_filled": -5.08, "lowest_empty": -3.21}}, "dipole_e_Å": 0.95, "other_bonds_since_the_reactants": "Ga10–N130 formed"}, {"state": "the leaving gas", "is": "a molecule of CH₄", "lengths_Å": {"H131–C126": 1.09}, "bonded_neighbours_Å": {"C126": "H131 1.09, H127 1.09, H128 1.09, H129 1.09", "H131": "C126 1.09"}, "bader_charges_e": {"C126": 0.02, "H131": -0.01}, "homo_lumo_gap_eV": {"r²SCAN+rVV10": 9.73, "HSE06-D3(BJ)": 10.18}}]}, "structures": {"about": "Positions in Å of the reacting groups and the atoms that hold them, with the vacuum along +z. The slab is periodic in its plane, so two bonded atoms may be printed a cell apart. The minima and saddles are r²SCAN+rVV10's.", "the path's start": "Ga6 3.69 3.17 16.52; Ga10 3.66 6.37 16.29; N16 4.74 1.61 15.75; N17 1.86 3.17 15.78; N20 4.59 4.76 15.78; C126 3.71 3.08 18.49; H127 2.82 3.55 18.92; H128 3.68 2.03 18.81; H129 4.61 3.51 18.92; N130 3.66 6.44 18.33; H131 3.71 5.52 18.75; H132 2.81 6.90 18.65; H133 4.46 6.99 18.65", "the saddle": "Ga6 3.70 3.21 16.35; Ga10 3.65 6.36 16.40; N16 4.74 1.63 15.76; N17 1.86 3.17 15.79; N20 4.61 4.78 15.73; C126 3.67 3.14 18.56; H127 2.79 3.21 19.20; H128 3.61 2.10 18.19; H129 4.59 3.16 19.14; N130 3.64 5.91 18.26; H131 3.64 4.36 18.21; H132 2.83 6.26 18.76; H133 4.46 6.22 18.76", "the path's end": "Ga6 3.70 3.19 16.20; Ga10 3.64 6.39 16.47; N16 4.75 1.61 15.75; N17 1.86 3.17 15.79; N20 4.60 4.79 15.77; C126 3.69 2.96 18.80; H127 2.83 2.95 19.47; H128 3.62 2.04 18.20; H129 4.63 2.91 19.34; N130 3.61 6.17 18.32; H131 3.66 3.95 18.31; H132 2.81 6.60 18.77; H133 4.44 6.52 18.79"}, "run_times": ["relaxations with the learned potential PET-MAD and D3(BJ) (129 atoms): 52 s on 8 vCPUs (AMD EPYC).", "search for the step's paths with the learned potential PET-MAD and D3(BJ), 2 runs (133 atoms): 613 to 1,059 s each on 16 vCPUs (AMD EPYC, Intel Xeon).", "r²SCAN+rVV10 relaxation in our DFT code, with the learned potential PET-MAD choosing the steps, 10 runs (128 to 133 atoms): 511 to 2,413 s each on 16 vCPUs (AMD EPYC, Intel Xeon).", "r²SCAN+rVV10 single point in our DFT code, with a search for lower electronic states, 16 runs (128 to 133 atoms): 251 to 799 s each on 16 vCPUs (AMD EPYC, Intel Xeon, Intel Xeon 6975P-C).", "r²SCAN+rVV10 relaxation of a molecule in our DFT code, with the learned potential PET-MAD choosing the steps, 3 runs (4 to 5 atoms): 20 to 22 s each on 8 vCPUs (AMD EPYC, Intel Xeon).", "r²SCAN+rVV10 single point of a molecule in our DFT code, with a search for lower electronic states, 3 runs (4 to 5 atoms): 16 to 69 s each on 8 vCPUs (AMD EPYC, Intel Xeon).", "r²SCAN+rVV10 search for saddles and their ends in our DFT code, with the learned potential PET-MAD choosing the steps, 2 runs (133 atoms): 4,836 to 6,632 s each on 16 vCPUs (AMD EPYC, Intel Xeon).", "search for the lowest product with the learned potential PET-MAD and D3(BJ), 2 runs (133 atoms): 162 to 175 s each on 16 vCPUs (Intel Xeon).", "rev-vdW-DF2 single point of a molecule in our DFT code, with a search for lower electronic states, 3 runs (4 to 5 atoms): 11 to 29 s each on 8 vCPUs (AMD EPYC, Intel Xeon).", "RPBE single point of a molecule in our DFT code, with a search for lower electronic states, 3 runs (4 to 5 atoms): 7 to 16 s each on 8 vCPUs (AMD EPYC, Intel Xeon).", "HSE06-D3(BJ) single point of a molecule in our DFT code, with a search for lower electronic states, 3 runs (4 to 5 atoms): 12 to 30 s each on 8 vCPUs (AMD EPYC, Intel Xeon).", "ωB97M-V single point of a molecule in our DFT code, with a search for lower electronic states, 3 runs (4 to 5 atoms): 30 to 92 s each on 8 vCPUs (AMD EPYC, Intel Xeon).", "rev-vdW-DF2 single point in our DFT code, with a search for lower electronic states, 2 runs (128 to 129 atoms): 173 to 439 s each on 16 vCPUs (AMD EPYC, Intel Xeon).", "RPBE single point in our DFT code, with a search for lower electronic states, 2 runs (128 to 129 atoms): 404 to 499 s each on 16 vCPUs (Intel Xeon).", "HSE06-D3(BJ) single point in our DFT code, with a search for lower electronic states (129 atoms): 427 s on 32 vCPUs (AMD EPYC).", "ωB97M-V single point in our DFT code, with a search for lower electronic states, 2 runs (128 to 129 atoms): 72 to 74 s each on one H100.", "rev-vdW-DF2 single points on 4 structures in our DFT code, with a search for lower electronic states, 2 runs (133 atoms): 585 to 943 s each on 16 vCPUs (AMD EPYC, Intel Xeon).", "RPBE single points on 4 structures in our DFT code, with a search for lower electronic states, 2 runs (133 atoms): 538 to 1,498 s each on 16 vCPUs (AMD EPYC, Intel Xeon).", "HSE06-D3(BJ) single points on 4 structures in our DFT code, with a search for lower electronic states (133 atoms): 105 s on one H100.", "ωB97M-V single points on 4 structures in our DFT code, with a search for lower electronic states (133 atoms): 277 s on one H100.", "r²SCAN+rVV10 force constants by finite differences in our DFT code, 10 runs (128 to 133 atoms): 2,550 to 12,398 s each on 16 vCPUs (AMD EPYC, Intel Xeon).", "r²SCAN+rVV10 force constants by finite differences in our DFT code, 3 runs (4 to 5 atoms): 49 to 167 s each on 8 vCPUs (AMD EPYC, Intel Xeon).", "HSE06-D3(BJ) single points on 4 structures in our DFT code, with a search for lower electronic states (133 atoms): 2,278 s on 32 vCPUs (Intel Xeon).", "ωB97M-V single points on 4 structures in our DFT code, with a search for lower electronic states (133 atoms): 6,129 s on 32 vCPUs (AMD EPYC).", "HSE06-D3(BJ) single point in our DFT code, with a search for lower electronic states (128 atoms): 28 s on one H100."]}